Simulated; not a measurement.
{"formula": "Cu2MgSiS4", "space_group": "I-42m", "property": "point defect", "of": {"defect": "Mg on Si's site"}, "method": {"name": "HSE06 supercell at one k-point, with the atoms held where r²SCAN left them after a search in PBEsol, and corrected for its size", "program": "VASP 6.6.1, with our DFT code for the band gap and the permittivities, and pydefect 0.10.1 for the correction"}, "notes": ["Each charge's spin was chosen at a k-point that splits degenerate levels, and in PBEsol unless another came close there, so a higher one may be the true one. Only the nearest neighbours are listed, so longer bonds may be left out.", "The remaining notes are on the crystal's structure and ground state.", "r²SCAN puts Cu's and Ag's filled d levels too high, so such a compound's gap is typically 0.6 to 1.1 eV too narrow, and can close."], "caution": "Some of these results are doubtful; see the notes after them.", "structure": {"cell": {"a": 5.391, "c": 10.228}, "sites": [["Cu", "4d", 0, 0.5, 0.25], ["Mg", "2a", 0, 0, 0], ["Si", "2b", 0, 0, 0.5], ["S", "8i", 0.2249, 0.2249, 0.3742]], "relaxed_in": "r²SCAN", "starting_structure": "a calculated one from the Open Quantum Materials Database"}, "values": {"host_band_gap_eV": 2.98, "stable_charges": [0, -1, -2], "further_charges_may_be_stable": true, "transition_levels": [{"charges": "0/-1", "above_valence_band_eV": null, "below_conduction_band_eV": null}, {"charges": "-1/-2", "above_valence_band_eV": null, "below_conduction_band_eV": null}]}, "ground_state": {"method": "r²SCAN", "program": "our DFT code", "energy_above_hull_meV_per_atom": 3, "magnetic_order": "none"}, "notes_on_the_results": {"notes": ["Charges from +2 to −2 were calculated, in a supercell of 48 atoms whose images lie 9.9 Å apart. There, at one mean-value k-point, away from Γ, VASP relaxed 18 defect structures with PBEsol, and then, with r²SCAN, the best at each charge that the defect held. A relaxation stops, often at its first step in the second functional, once it is predicted to gain under 4 meV more in the first or 8 meV in the second, and that gain is counted. One that runs out of steps may have up to 50 meV left. The size correction (after Kumagai and Oba) uses a static permittivity of 8.2.", "VASP then ran HSE06 on four of the defect's structures and on the perfect cell, with the atoms held. Those are the states that were stable in r²SCAN or might become so, and the hybrid hasn't tested any other charge. The valence-band top is the perfect cell's highest level, moved by r²SCAN's step from its k-point to the true top, and the gap of 3.0 eV is HSE06's by our DFT code.", "A carrier is widely spread in the hybrid. In so small a cell its exchange with itself and the size correction then make its level too deep, so that isn't settled. In our tests such acceptors came out 0.15 to 0.35 eV deeper than measured.", "A charge of +1 isn't counted, since its last carriers are probably the band's own, which only so small a cell holds near the defect.", "As the Fermi level rises through the gap, the defect's charge seems to go from +1 to 0, then −1, then −2. (+1/0) isn't settled, and came out 0.03 eV above the valence-band top and 2.95 eV below the conduction-band bottom. (0/−1) isn't settled, and came out 0.51 eV above the valence-band top and 2.47 eV below the conduction-band bottom. (−1/−2) isn't settled, and came out 0.97 eV above the valence-band top and 2.01 eV below the conduction-band bottom.", "Counting from the valence-band top, the study from r²SCAN's energies, in the same gap, has (0/−1) at 0.16 eV; (−1/−2) at 0.71 eV. Not all of that study's levels are settled.", "At a charge of −2, it has 4 S at 2.37 Å, where Si had 4 S at 2.14 Å. At a charge of −1, with one unpaired electron and 55% of the atoms' spin on four Cu and two S, it has 4 S at 2.37 Å, where Si had 4 S at 2.14 Å. At a charge of 0, with two unpaired electrons and 59% of the atoms' spin on six Cu and two S, it has 4 S at 2.38 Å, where Si had 4 S at 2.14 Å. At a charge of +1, with three unpaired electrons, it has 4 S at 2.38 Å, where Si had 4 S at 2.14 Å.", "At a charge of +1 a carrier has a wide orbital, which in so small a cell gains up to 0.15 eV too much by exchange with itself, so it may be bound that much less.", "HSE06 often makes so wide a gap too narrow, by a few tenths of an eV or, in the widest, by over 2 eV, so levels may lie further from one edge or both than is given, and one just inside the true gap may be missed."], "on_the_method": {"known_error": "This sort of defect wasn't checked systematically, but donors' levels deeper than 0.1 eV were 0.3 eV from measured ones on average, and anion vacancies' 0.5 eV."}}, "run_times": {"this_property": ["Our DFT code, r²SCAN single point (8 atoms, 75 k-points): 7 s on 4 vCPUs (Intel Xeon).", "Our DFT code, HSE06 single point with band energies (8 atoms, 75 k-points, bands at 4 k-points): 22 s on 16 vCPUs (Intel Xeon).", "Our DFT code, r²SCAN single point with band energies (8 atoms, 147 k-points, bands at 4 k-points): 7 s on 4 vCPUs (Intel Xeon).", "Our DFT code, r²SCAN DFPT Γ-point phonons, permittivity and Born charges with their ground state (8 atoms, 5×5×5 k-mesh, further k-points of its own for the field's response): 21 s on 16 vCPUs (AMD EPYC).", "pydefect, finite-size charge corrections, 26 runs: 2 to 3 s each on 4 vCPUs (AMD EPYC), summing to 64 s.", "Its runs, timed or not, include those on the perfect crystal, and the semilocal search for the defect's structures."]}}